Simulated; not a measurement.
{"formula": "C24H10Cr2F4O10P2", "space_group": "P-1", "property": "band gap", "method": {"name": "HSE06, without phonons or spin–orbit coupling, but for the values that name the coupling", "program": "dft", "known_error": "In our tests on crystals of molecules or rare-gas atoms, HSE06's gap was 2 to 4.6 eV narrower than our G₀W₀'s and 3.8 narrower than one measured band gap, though 0.3 above one edge of absorption."}, "notes": ["Coordinates of k are in the reciprocal axes of the conventional cell."], "structure": {"cell": {"a": 8.149, "b": 8.887, "c": 10.06, "alpha": 114.55, "beta": 102.04, "gamma": 90.62}, "sites": [["Cr", "2i", 0.1914, 0.1841, 0.3571], ["H", "2i", 0.1321, 0.3885, 0.0819], ["H", "2i", 0.1994, 0.6453, 0.315], ["H", "2i", 0.2225, 0.3714, 0.8571], ["H", "2i", 0.3833, 0.6167, 0.8676], ["H", "2i", 0.4488, 0.8756, 0.0974], ["C", "2i", 0.0355, 0.0126, 0.1999], ["C", "2i", 0.0551, 0.3405, 0.3312], ["C", "2i", 0.0728, 0.1782, 0.4962], ["C", "2i", 0.2032, 0.4947, 0.0863], ["C", "2i", 0.241, 0.6403, 0.2185], ["C", "2i", 0.2533, 0.4855, 0.9598], ["C", "2i", 0.3176, 0.1882, 0.2203], ["C", "2i", 0.3294, 0.7791, 0.2239], ["C", "2i", 0.3406, 0.3598, 0.517], ["C", "2i", 0.3424, 0.6231, 0.9651], ["C", "2i", 0.3799, 0.7698, 0.0959], ["C", "2i", 0.4022, 0.9558, 0.564], ["P", "2i", 0.3586, 0.9822, 0.3807], ["O", "2i", -0.0018, 0.1796, 0.5816], ["O", "2i", 0.0312, 0.5619, 0.6803], ["O", "2i", 0.061, 0.09, 0.8955], ["O", "2i", 0.3959, 0.1861, 0.1375], ["O", "2i", 0.4248, 0.4712, 0.6149], ["F", "2i", 0.3178, 0.0593, 0.6621], ["F", "2i", 0.363, 0.8013, 0.5515]], "relaxed_in": "r²SCAN+rVV10", "starting_structure": "a measured one from the Crystallography Open Database"}, "values": {"band_gap_eV": 4.09, "gap_type": "indirect, but nearly direct", "valence_top_at": "zone-boundary point k = (0, 0, 0.5)", "conduction_bottom_at": "Γ", "least_direct_gap_eV": 4.1, "least_direct_gap_at": "Γ", "band_gap_with_spin_orbit_eV": 4.09}, "ground_state": {"method": "r²SCAN+rVV10", "program": "dft", "energy_above_hull_meV_per_atom": 521, "band_gap_eV": 3.24, "magnetic_order": "none"}, "notes_on_the_results": {"notes": ["Spin–orbit coupling doesn't change the gap in r²SCAN on this structure, and so is taken not to change HSE06's.", "The remaining notes are on the crystal's structure and ground state.", "Its volume ends 5% smaller than in the measured structure from which it began. The calculation leaves out thermal and zero-point expansion."]}, "run_times": {"this_property": ["HSE06 single point with band energies (52 atoms, 12 k-points, bands at 6 k-points): 54 s on 32 vCPUs (Intel Xeon).", "r²SCAN single point, 2 runs (52 atoms): 6 s (18 k-points) and 41 s (80 k-points) on 16 vCPUs.", "r²SCAN single point with band energies, 2 runs (52 atoms, 18 k-points): 18 s (bands at 76 k-points) and 20 s (bands at 14 k-points) on 16 vCPUs.", "r²SCAN+SOC single point with band energies (52 atoms, 18 k-points, with a search for the band edges over many further k-points): 56 s on 16 vCPUs (Intel Xeon).", "Together these used 66 vCPU-minutes.", "Of these, the runs added for a study of the band edges with spin–orbit coupling (methods run: r²SCAN, r²SCAN+SOC) used 38 vCPU-minutes.", "A calculation may also rest on runs that weren't added for it."]}}